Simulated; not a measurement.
{"formula": "Ca8As5Se", "space_group": "I-4", "property": "relaxed structure and formation energy", "method": {"name": "r²SCAN+rVV10", "program": "dft"}, "notes": ["A learned potential took the relaxation's first steps, and DFT finished it. No distortion of lower symmetry was looked for, except any that an order of spins or orbitals brings, so the crystal may be unstable against one.", "The hull is built from a list of measured and predicted phases of these elements, in the same method. Most of those were relaxed by a learned potential and then loosely by DFT, which in a few left the potential's cell as it was.", "The states at the Fermi level are averaged over about 0.1 eV.", "A label such as Ca1 counts that element's sites, in the structure's order.", "The formation energy is relative to fcc Ca, grey As and trigonal Se.", "Our list of phases has no other structure of this formula, so none was compared."], "structure": {"cell": {"a": 8.874, "c": 8.886}, "sites": [["Ca", "8g", 0.0688, 0.1781, 0.3043], ["Ca", "8g", 0.0723, 0.3187, 0.9402], ["As", "2a", 0, 0, 0], ["As", "8g", 0.1282, 0.2511, 0.6219], ["Se", "2c", 0, 0.5, 0.25]], "relaxed_in": "r²SCAN+rVV10", "before_relaxation": {"source": "a calculated one from the Alexandria database", "space_group": "I-4", "cell": {"a": 8.96, "c": 8.971}, "sites": [["Ca", "8g", 0.0681, 0.1791, 0.3051], ["Ca", "8g", 0.0715, 0.3179, 0.9391], ["As", "2a", 0, 0, 0], ["As", "8g", 0.1281, 0.251, 0.622], ["Se", "2c", 0, 0.5, 0.25]]}}, "values": {"formation_energy_eV_per_atom": -1.503, "energy_above_hull_meV_per_atom": 16, "cohesive_energy_eV_per_atom": 4.05, "band_gap_eV": 0.0, "states_at_fermi_level_per_eV_per_atom": 0.46, "unenhanced_sommerfeld_coefficient_mJ_per_K2_per_mol_of_atoms": 1.08, "density_g_per_cm3": 3.67, "volume_Å3_per_atom": 24.99, "magnetic_order": "none", "dimensions_of_bonding": 3, "is_polar": false, "nearest_neighbours_Å": {"Ca–As": 2.93, "Ca–Se": 2.96}, "neighbours": {"Ca1": "5 As at 2.94 to 3.23 Å and 1 Se at 2.96 Å [CaAs₅Se octahedron, angles 80 to 108°]", "Ca2": "5 As at 2.93 to 3.21 Å and 1 Se at 3.25 Å [CaAs₅Se octahedron, angles 80 to 108°]", "As1": "8 Ca (4 at 2.95 and 4 at 3.19 Å)", "As2": "8 Ca at 2.93 to 3.23 Å", "Se": "8 Ca (4 at 2.96 and 4 at 3.25 Å)"}, "shortest_distances_of_other_pairs_Å": {"Ca–Ca": 3.39}, "lowest_mixture_of_other_formulas": [{"formula": "Ca4As3", "space_group": "Pbam", "share_of_atoms": 0.5, "formation_energy_eV_per_atom": -1.383, "structure_is_from": "the Materials Project"}, {"formula": "Ca3As2", "space_group": "Pnma", "share_of_atoms": 0.357, "formation_energy_eV_per_atom": -1.382, "structure_is_from": "our own calculations"}, {"formula": "CaSe", "space_group": "Fm-3m", "share_of_atoms": 0.143, "formation_energy_eV_per_atom": -2.337, "structure_is_from": "the Materials Project"}], "energy_above_that_mixture_meV_per_atom": 16}, "notes_on_the_results": {"notes": ["Through its 5 As and 1 Se, each Ca shares faces with 5 Ca, edges with 6 Ca, and corners with 15 Ca (Ca–As/Se–Ca 130 to 162°).", "The relaxed crystal is itself among the listed phases, one from Alexandria.", "No moments survive from a start with parallel spins.", "Its Fermi level lies about 0.5 eV below a gap of about 1.9 eV, with 1 hole between them for every 14 atoms."], "on_the_method": {"known_error": "On compounds with a large volume per atom in our tests, it missed measured formation enthalpies by 0.06 eV per atom and volumes by 1.7% on average. Its competing phases and elements may have used any of our builds. Put on one zero, their energies agreed within 0.13 meV per atom in nine of ten, but about one magnetic run in fifty ended in another state."}}, "run_times": {"relaxation_and_ground_state": ["The learned potential PET-MAD, first guess at the structure, which DFT may not use (14 atoms): 9 s on 4 vCPUs (Intel Xeon).", "r²SCAN+rVV10 single point, 2 runs (14 atoms): 16 s (96 k-points, light settings) and 22 s (3×3×3 k-mesh, spin-polarised) on 4 vCPUs (AMD EPYC).", "r²SCAN+rVV10 single point, 2 runs (14 atoms): 9 s (256 k-points) and 11 s (96 k-points, spin-polarised, light settings) on 16 vCPUs (AMD EPYC).", "r²SCAN+rVV10 relaxation (14 atoms, 108 k-points, 4 steps): 11 s on 16 vCPUs (AMD EPYC).", "r²SCAN+rVV10 single point with band energies (14 atoms, 5×5×5 k-mesh, bands at 87 k-points): 25 s on 16 vCPUs (AMD EPYC).", "Together these used 18 vCPU-minutes."]}}